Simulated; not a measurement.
{"formula": "BaIn6Bi2", "space_group": "P4/mmm", "property": "orbital make-up of the electronic states", "method": {"name": "r²SCAN+rVV10, with Löwdin's projections of the states", "program": "our DFT code", "known_error": "In our tests on 61 crystals, our DFT code and VASP agreed within 0.05 eV on a centre and 1 point on a share nine times in ten, but another choice of orbitals often changes a share by 10 to 60% of itself, and typically moves a centre by 0.1 eV, or by 0.3 for an early metal's d and 0.7 for a metal's p."}, "notes": ["Our DFT code projects the states on free atoms' orbitals, made orthogonal by Löwdin's method, and our own script averages over energy, so counts and shares are approximate.", "A shell's centre is the mean energy of the middle 80% of its filled states, over all its element's atoms, and its marks are the means around their 10% and 90% points. Its count includes its share of the bonds, so a formally empty shell has one too.", "Energies are from the Fermi level, and states are counted down to −17 eV. A shell may have gaps between its marks, so its centre is a mean and needn't be a level. Weight in a distant band can pull a mark far out, and the centre too.", "Densities of states are of both spins, and are converged to about 5%, except beside narrow peaks and in dips. Those at the Fermi level are averaged over about 0.1 eV, so beside a steep edge they take in its tail.", "The rest of the states lies in shells that aren't named, such as most elements' outer s, or in no orbital, as between the atoms. Most metals' empty p shells aren't projected on, so their neighbours' counts and shares take in part of that weight.", "The empty d shell of Ba is projected on for the shares, and not for the counts.", "The d shell of Ba is wide enough to take in part of the neighbours' states, so its weight at the Fermi level can be too high.", "These states are calculated without spin–orbit coupling, which would split Ba 5p, Bi 6p and In 5p."], "values": {"filled_shells": {"Ba 5p": {"electrons_per_atom": 6.0, "centre_eV": -14.29, "lower_mark_eV": -14.5, "upper_mark_eV": -13.9}, "In 5s": {"electrons_per_atom": 1.3, "centre_eV": -4.55, "lower_mark_eV": -8.2, "upper_mark_eV": -1.0}, "In 5p": {"electrons_per_atom": 1.7, "centre_eV": -3.67, "lower_mark_eV": null, "upper_mark_eV": -0.6}, "Bi 6s": {"electrons_per_atom": 1.8, "centre_eV": -10.9, "lower_mark_eV": -12.0, "upper_mark_eV": -6.1}, "Bi 6p": {"electrons_per_atom": 3.7, "centre_eV": -2.52, "lower_mark_eV": -5.8, "upper_mark_eV": -0.7}}, "states_at_the_fermi_level_per_eV_per_atom": 0.44, "mean_states_per_eV_per_atom_in_ranges_from_the_fermi_level": {"−1.5 to 0 eV": 0.45, "−0.3 to 0 eV": 0.39, "0 to 0.3 eV": 0.54, "0 to 1.5 eV": 0.5}, "shares_at_the_fermi_level_percent": {"In 5p": 45, "Bi 6p": 22, "In 5s": 19, "Ba 5d": 8, "Bi 6s": 2, "the rest": 3}, "states_at_the_fermi_level_per_eV_per_atom_of_its_element": {"Ba 5d": 0.32, "In 5s": 0.13, "In 5p": 0.3, "Bi 6s": 0.047, "Bi 6p": 0.43}}, "structure": {"cell": {"a": 4.703, "c": 12.351}, "sites": [["Ba", "1a", 0, 0, 0], ["In", "1b", 0, 0, 0.5], ["In", "1d", 0.5, 0.5, 0.5], ["In", "4i", 0, 0.5, 0.3079], ["Bi", "2h", 0.5, 0.5, 0.1287]], "relaxed_in": "r²SCAN+rVV10", "starting_structure": "a calculated one from the Alexandria database"}, "ground_state": {"method": "r²SCAN+rVV10", "program": "our DFT code", "energy_above_hull_meV_per_atom": 73, "magnetic_order": "none"}, "notes_on_the_results": {"notes": ["Part of In 5p lies far down, among the s bands, which pull its lower mark down to −8.8 eV, so that isn't given as a value.", "Within 1.5 eV of the Fermi level the density of states, per eV and atom and averaged over about 0.1 eV, is highest (0.57) at −1.30 eV. Within 1.5 eV of the Fermi level it is lowest (0.37) at −0.20 eV."]}, "run_times": {"this_property": ["Our DFT code, r²SCAN+rVV10 single point with density of states, 2 runs (9 atoms, 192 k-points, 1,176-point k-mesh for the density of states): 31 to 63 s each on 16 vCPUs (Intel Xeon).", "Of these, the runs added for the analysis of the shells (methods run: r²SCAN+rVV10) used 8.3 vCPU-minutes.", "Of these, the runs added for the analysis of the Fermi level (methods run: r²SCAN+rVV10) used 17 vCPU-minutes.", "A calculation may also rest on runs that weren't added for it."]}}